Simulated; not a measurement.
{"material": "amorphous SiO₂/largely crystalline HfO₂ with an oxide layer of Nb, at 3.6×10¹⁴ cations/cm²", "family": "thinner and thicker dipole layers between amorphous silica and largely crystalline hafnia", "design": {"dopant": "Nb", "codopant": null, "share": 50, "cations": 4}, "added_cations_1e14_per_cm2": {"Nb": 3.63}, "method": "Learned potentials made this structure. NEP89 quenched the two films, and PET-MAD relaxed them, and then, with every mass set to 25 u, melted the middle of the stack at 5000 K, held it at 3200 K for 4.5 ps, cooled it to 1400 K in 9 ps and then to 100 K, and relaxed it. r²SCAN at 500 eV (PAW, Γ point, dipole correction) then relaxed it for up to 12 steps, towards 0.12 eV/Å. Atoms tagged 0 stayed where the potentials put them, and those tagged 2 moved as one body. The undoped stacks' and crystalline oxides' values were calculated beforehand in the DFT code, with the same PAW files. A threshold shift is the vacuum step of a blank, which is the same stack with a layer of HfO₂, less this stack's. The blank's layer has as many cations as this one. What HSE06 adds to the blank is taken from a blank with eight. No cell was tested for whether bonds still join the silica to the hafnia.", "check_against_measurements": "At this dose the method failed its check. With La, Al and Y, mean shifts from the blank were 0.165 V off, where predicting no shift gives 0.166, though the three came out in the measured order. From the stack with no layer, which wasn't the check's zero, they were 0.05 V off. The measured values were interpolated or scaled from other doses, and the other elements and quantities are unchecked at this one. No measured shift was compared for Nb.", "limits": "There is no silicon channel, gate metal or fixed charge, and the layer was put at the interface by hand. The potentials have no explicit long-range electrostatics. PET-MAD's energies favour large dipoles more than r²SCAN's do, so it probably exaggerates differences between layers. The slab's free faces can set its gap. The melt's height is fixed by an assumed volume for each oxide, which the added thickness mostly repeats.", "note": "This is one small glass. Its step scatters from glass to glass by 0.6 to 1.2 V, depending on the layer, so only the mean of many is a prediction. A state's shares are as the DFT code divides it among the atoms, and another division would give other shares.", "zero_of_the_shifts": "The blank only adds HfO₂ to HfO₂, which should shift nothing, yet its vacuum step lies 0.21 ± 0.05 V from that of the stack with no layer, for an unknown cause. So the zero of these shifts is unsure by about that much, and those from the blank were mostly more negative than the measured ones.", "threshold_shift_of_all_cells_V": {"mean": -0.245, "standard_error": 0.067, "cells": 128, "mean_from_the_stack_with_no_layer": -0.032}, "r2SCAN": {"vacuum_step_hafnia_less_silica_eV": -0.739, "slab_gap_eV": 3.211, "highest_filled_state_shares": {"O": 0.95, "Si": 0.0, "Hf": 0.05, "Nb": 0.0}, "lowest_empty_state_shares": {"O": 0.34, "Si": 0.02, "Hf": 0.02, "Nb": 0.62}, "threshold_shift_V": -0.248, "largest_force_left_eV_per_angstrom": 0.267, "dopants": {"Nb": {"effective_coordination_number": 4.93, "oxygen_bond_angstrom": 1.933, "share_of_its_oxygens_on_Si": 0.4, "share_of_its_oxygens_on_Hf": 0.6}}, "Si_O_Si_bridges": 43, "oxygens_on_one_Si": 10, "O_O_bonds": 0}, "structure_from_the_learned_potentials": {"cell_angstrom": [10.5, 10.5, 28.0], "elements": "O O O O O O Si O O O O Si O Si O O O O O O Si Si O O O Si O O Si Si O O Si O O O Si Si O O O Si O Si O Si O O O O O Si Si Si O O Si Si O Si O Si O Si O O O Si O O O Si O O O Hf O O O Hf Hf Hf O O O Hf Hf O O O O O O O O O O O Hf O O Hf O Hf O Hf O O Hf Hf O O Hf O O Hf Hf Hf O O O O O Hf Hf Hf O O O O O O Hf O O O Hf Hf O O Hf Hf O O O Nb O Nb Nb O O Nb O O O O O O", "tags": "10001101011011010100010001101011110100110100101110011000110110110010001012112222121121221212222111111221211221212112211222212111121221121112221211111111111111", "positions_angstrom": [[9.557, 5.52, 13.083], [0.661, 9.747, 8.115], [6.392, 0.08, 5.85], [7.056, 6.276, 7.74], [0.121, 2.657, 11.727], [6.509, 4.486, 9.551], [3.548, 4.322, 8.362], [1.993, 1.064, 13.051], [1.014, 5.761, 5.492], [1.583, 9.46, 10.648], [7.588, 9.594, 13.142], [2.032, 4.522, 5.791], [7.21, 1.455, 12.154], [6.616, 9.659, 9.86], [0.21, 8.219, 5.997], [8.945, 2.23, 9.475], [8.786, 9.761, 6.84], [3.475, 5.402, 9.537], [6.623, 9.384, 8.264], [3.448, 2.837, 9.009], [7.683, 5.137, 8.671], [5.728, 1.427, 11.539], [4.848, 4.446, 7.393], [6.923, 8.059, 5.915], [3.56, 4.6, 5.139], [10.377, 5.62, 9.347], [5.029, 5.51, 11.593], [0.083, 6.417, 7.904], [1.515, 10.398, 9.342], [8.781, 2.547, 7.864], [3.943, 9.3, 18.709], [3.212, 7.435, 11.151], [3.409, 0.336, 13.505], [4.652, 0.882, 12.608], [0.452, 0.403, 5.737], [0.335, 4.037, 9.473], [10.4, 6.648, 6.293], [6.131, 1.59, 6.418], [8.786, 5.746, 9.68], [7.724, 7.142, 12.324], [1.228, 3.154, 5.342], [7.925, 5.695, 13.01], [7.602, 1.926, 6.977], [0.953, 1.858, 6.303], [0.554, 6.305, 10.64], [5.069, 4.354, 5.786], [8.119, 9.4, 10.542], [5.954, 8.633, 10.995], [5.31, 2.96, 11.24], [2.431, 1.623, 6.913], [10.278, 2.245, 7.357], [0.664, 1.985, 13.128], [10.445, 2.575, 10.11], [3.51, 1.493, 8.105], [5.62, 2.829, 5.466], [5.017, 1.381, 7.571], [7.389, 8.648, 11.861], [6.071, 4.362, 11.098], [8.871, 6.285, 5.807], [3.528, 5.858, 11.088], [0.91, 1.348, 9.704], [7.275, 6.494, 6.148], [7.364, 4.506, 12.047], [2.303, 8.597, 11.807], [2.263, 4.556, 7.403], [8.531, 4.134, 7.732], [5.876, 0.588, 10.142], [10.399, 9.663, 6.67], [6.222, 5.468, 5.393], [3.064, 0.186, 8.914], [3.18, 9.338, 12.912], [7.186, 9.444, 6.729], [7.726, 0.135, 15.467], [4.044, 10.29, 22.848], [7.621, 6.724, 19.192], [9.276, 8.119, 18.744], [9.28, 2.644, 20.847], [7.54, 7.85, 22.803], [7.546, 10.293, 22.851], [5.792, 3.892, 22.431], [5.786, 2.808, 18.672], [7.543, 1.233, 21.326], [7.539, 9.235, 18.897], [7.523, 1.513, 19.105], [4.042, 2.598, 22.798], [2.284, 8.131, 18.712], [4.046, 6.478, 21.325], [9.293, 0.114, 21.037], [9.302, 4.278, 17.161], [4.041, 5.041, 22.856], [2.113, 4.129, 16.74], [2.286, 2.638, 20.846], [0.547, 5.037, 22.861], [9.288, 7.892, 20.845], [5.795, 0.115, 21.034], [2.162, 1.404, 17.266], [1.104, 3.168, 14.143], [4.031, 4.023, 18.624], [2.336, 2.786, 18.689], [7.51, 4.027, 18.95], [0.568, 1.477, 19.23], [5.796, 9.143, 22.423], [5.789, 2.641, 20.843], [4.095, 5.629, 17.398], [7.542, 5.042, 22.86], [9.297, 2.872, 18.691], [7.031, 2.484, 14.524], [0.537, 2.595, 22.801], [9.29, 3.892, 22.435], [5.74, 8.202, 18.687], [5.795, 5.362, 21.041], [4.03, 1.53, 19.142], [7.543, 6.481, 21.331], [4.038, 6.814, 19.174], [4.007, 3.232, 14.248], [2.297, 9.14, 22.424], [0.547, 6.475, 21.328], [7.506, 0.188, 17.412], [1.948, 9.462, 17.106], [2.302, 7.887, 20.839], [7.536, 2.599, 22.804], [4.05, 7.848, 22.796], [9.295, 5.365, 21.049], [4.035, 0.205, 17.097], [4.043, 1.229, 21.323], [0.487, 5.489, 17.54], [0.501, 6.742, 19.17], [0.545, 9.325, 19.177], [2.275, 6.63, 17.308], [0.552, 7.846, 22.795], [5.709, 1.488, 17.174], [2.295, 5.36, 21.038], [9.294, 9.144, 22.429], [9.469, 9.531, 17.255], [9.314, 6.742, 17.223], [0.545, 10.287, 22.854], [7.625, 5.49, 17.567], [5.827, 3.974, 14.893], [0.633, 4.01, 18.899], [2.291, 0.112, 21.035], [0.542, 1.227, 21.328], [2.293, 3.891, 22.431], [5.854, 6.688, 17.327], [5.796, 7.89, 20.839], [7.136, 5.453, 14.416], [0.786, 6.078, 12.574], [9.859, 1.199, 13.717], [0.519, 0.125, 17.734], [7.975, 0.912, 13.831], [3.738, 0.286, 15.093], [1.505, 5.771, 14.388], [2.531, 4.242, 14.862], [4.139, 5.392, 15.406], [2.444, 5.11, 12.072], [1.065, 7.9, 12.676], [6.031, 4.164, 16.889], [9.464, 1.45, 17.306], [5.779, 9.509, 17.105]]}, "structure_after_r2SCAN": {"cell_angstrom": [10.5, 10.5, 28.0], "elements": "O O O O O O Si O O O O Si O Si O O O O O O Si Si O O O Si O O Si Si O O Si O O O Si Si O O O Si O Si O Si O O O O O Si Si Si O O Si Si O Si O Si O Si O O O Si O O O Si O O O Hf O O O Hf Hf Hf O O O Hf Hf O O O O O O O O O O O Hf O O Hf O Hf O Hf O O Hf Hf O O Hf O O Hf Hf Hf O O O O O Hf Hf Hf O O O O O O Hf O O O Hf Hf O O Hf Hf O O O Nb O Nb Nb O O Nb O O O O O O", "tags": "10001101011011010100010001101011110100110100101110011000110110110010001012112222121121221212222111111221211221212112211222212111121221121112221211111111111111", "positions_angstrom": [[9.571, 5.432, 12.908], [0.661, 9.747, 8.115], [6.392, 0.08, 5.85], [7.056, 6.276, 7.74], [0.086, 2.689, 11.638], [6.572, 4.522, 9.638], [3.548, 4.322, 8.362], [2.226, 1.29, 12.702], [1.014, 5.761, 5.492], [1.449, 9.548, 10.646], [8.368, 9.818, 12.815], [2.032, 4.522, 5.791], [7.333, 1.648, 12.068], [6.821, 9.817, 9.794], [0.21, 8.219, 5.997], [8.941, 2.235, 9.466], [8.786, 9.761, 6.84], [3.404, 5.393, 9.547], [6.623, 9.384, 8.264], [3.448, 2.837, 9.009], [7.683, 5.137, 8.671], [5.887, 1.556, 11.385], [4.848, 4.446, 7.393], [6.923, 8.059, 5.915], [3.56, 4.6, 5.139], [10.401, 5.642, 9.363], [5.04, 5.754, 11.445], [0.083, 6.417, 7.904], [1.498, 10.439, 9.315], [8.781, 2.547, 7.864], [4.127, 9.729, 18.186], [3.14, 7.581, 10.986], [3.54, 0.45, 13.211], [4.784, 0.813, 12.25], [0.452, 0.403, 5.737], [0.332, 4.054, 9.385], [10.4, 6.648, 6.293], [6.131, 1.59, 6.418], [8.799, 5.758, 9.675], [7.961, 7.31, 12.218], [1.228, 3.154, 5.342], [8.042, 5.935, 13.031], [7.602, 1.926, 6.977], [0.953, 1.858, 6.303], [0.627, 6.231, 10.681], [5.069, 4.354, 5.786], [8.379, 9.447, 10.247], [6.255, 8.95, 11.089], [5.338, 3.088, 11.268], [2.431, 1.623, 6.913], [10.278, 2.245, 7.357], [0.916, 2.186, 12.966], [10.455, 2.609, 10.031], [3.51, 1.493, 8.105], [5.62, 2.829, 5.466], [5.017, 1.381, 7.571], [7.807, 8.842, 11.704], [6.026, 4.521, 11.14], [8.871, 6.285, 5.807], [3.513, 6.029, 11.022], [0.942, 1.414, 9.613], [7.275, 6.494, 6.148], [7.082, 4.73, 12.38], [2.223, 8.681, 11.749], [2.263, 4.556, 7.403], [8.531, 4.134, 7.732], [6.174, 0.804, 9.965], [10.399, 9.663, 6.67], [6.222, 5.468, 5.393], [3.064, 0.186, 8.914], [3.144, 9.43, 12.801], [7.186, 9.444, 6.729], [7.706, 0.336, 15.0], [4.268, 10.773, 22.24], [7.849, 7.195, 18.532], [9.508, 8.556, 18.133], [9.504, 3.127, 20.239], [7.764, 8.333, 22.195], [7.77, 10.776, 22.243], [6.015, 4.374, 21.823], [6.02, 3.319, 18.111], [7.766, 1.716, 20.718], [7.79, 9.702, 18.39], [7.724, 2.007, 18.555], [4.265, 3.08, 22.19], [2.478, 8.556, 18.1], [4.27, 6.961, 20.717], [9.517, 0.597, 20.429], [9.525, 4.757, 16.482], [4.264, 5.524, 22.248], [2.681, 4.478, 16.242], [2.51, 3.12, 20.238], [0.77, 5.52, 22.253], [9.512, 8.374, 20.237], [6.019, 0.598, 20.426], [2.361, 1.847, 16.717], [1.435, 3.502, 13.73], [4.277, 4.522, 18.211], [2.562, 3.288, 18.096], [7.76, 4.515, 18.261], [0.78, 1.982, 18.628], [6.019, 9.626, 21.815], [6.013, 3.124, 20.235], [4.335, 6.042, 16.841], [7.765, 5.525, 22.252], [9.541, 3.405, 18.055], [7.68, 2.846, 14.344], [0.76, 3.078, 22.193], [9.514, 4.375, 21.827], [5.973, 8.628, 18.117], [6.018, 5.845, 20.433], [4.268, 1.978, 18.53], [7.767, 6.964, 20.723], [4.268, 7.25, 18.569], [4.384, 3.311, 14.029], [2.521, 9.622, 21.816], [0.771, 6.958, 20.72], [7.764, 0.65, 16.973], [2.1, 9.882, 16.546], [2.526, 8.37, 20.231], [7.759, 3.082, 22.196], [4.274, 8.331, 22.188], [9.518, 5.848, 20.44], [4.283, 0.691, 16.714], [4.267, 1.712, 20.715], [0.704, 5.993, 16.698], [0.716, 7.219, 18.486], [0.75, 9.821, 18.628], [2.554, 7.067, 16.687], [0.775, 8.329, 22.187], [5.946, 2.035, 16.559], [2.518, 5.842, 20.43], [9.518, 9.627, 21.82], [9.668, 10.005, 16.686], [9.541, 7.244, 16.53], [0.768, 10.769, 22.246], [7.851, 5.991, 16.824], [6.222, 4.068, 14.513], [0.883, 4.506, 18.127], [2.515, 0.594, 20.427], [0.766, 1.71, 20.72], [2.516, 4.374, 21.823], [6.044, 7.184, 16.694], [6.02, 8.373, 20.231], [7.481, 5.846, 14.545], [0.806, 6.121, 12.683], [10.293, 1.362, 13.804], [0.738, 0.588, 17.176], [8.394, 1.146, 13.593], [3.947, 0.552, 14.743], [1.263, 5.95, 14.531], [3.006, 4.512, 14.378], [4.37, 5.79, 14.69], [2.625, 5.339, 12.249], [1.041, 7.952, 12.649], [6.105, 4.65, 16.412], [9.625, 1.919, 16.736], [6.006, 10.039, 16.695]]}, "run_times": ["melt and quench of 2 cells with the learned potential PET-MAD, 64 runs (158 atoms): 1,985 to 5,702 s each on 4 vCPUs (AMD EPYC, Intel Xeon).", "r²SCAN relaxation, 128 runs (158 atoms): 85 to 743 s each on 16 vCPUs (AMD EPYC, Intel Xeon).", "HSE06 single point, 4 runs (158 atoms): 402 to 542 s each on 16 vCPUs (AMD EPYC)."]}